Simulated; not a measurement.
{"formula": "Ba3PoSe2", "space_group": "P-3m1", "property": "electric field gradients and quadrupole couplings", "method": {"name": "r²SCAN+rVV10", "program": "dft", "known_error": "In our tests on 74 crystals, 83 quadrupole couplings of various elements lay typically 10% from the measured ones, and within 25% four times in five, though small ones can be far off."}, "notes": ["The gradients are for atoms at rest. Vzz is the tensor's principal value of largest size. A coupling is the size of eQVzz/h, for the isotope's tabulated quadrupole moment Q (Stone, IAEA, INDC(NDS)-0833, 2021). A site's number counts its element's sites in the structure's order.", "Spin–orbit coupling is left out, which can move the gradients at and beside Po. In our tests it moved some heavy elements' by next to nothing, and Bi's in Bi₂Se₃ by over half.", "We haven't compared a gradient at Po with measurement, so the known error doesn't cover it.", "The remaining notes are on the crystal's structure and ground state.", "Nearly all the compounds of Po from which the hull is built are copies of like elements' compounds, so a missing competing phase is likelier than usual.", "Without spin–orbit coupling, the gap in r²SCAN+rVV10 of a compound of Pb, Bi or Po can be far wider than the real one, as it is in PbTe and Bi₂Te₃.", "With spin–orbit coupling a gap in r²SCAN+rVV10 is usually too narrow, so it needn't be nearer the real one than the gap without."], "values": {"sites": {"Ba1": {"Vzz_1e21_V_per_m2": 1.89, "asymmetry": 0.0, "Vzz_axis": "along c", "isotope": "137Ba", "quadrupole_coupling_size_MHz": 10.8, "highest_NQR_line_MHz": 5.4}, "Ba2": {"Vzz_1e21_V_per_m2": -0.36, "asymmetry": 0.0, "Vzz_axis": "along c", "isotope": "137Ba", "quadrupole_coupling_size_MHz": 2.03, "highest_NQR_line_MHz": 1.02}, "Po": {"Vzz_1e21_V_per_m2": 9.05, "asymmetry": 0.0}, "Se": {"Vzz_1e21_V_per_m2": -1.04, "asymmetry": 0.0}}}, "structure": {"cell": {"a": 4.789, "c": 11.789}, "sites": [["Ba", "1a", 0, 0, 0], ["Ba", "2d", "1/3", "2/3", 0.3155], ["Po", "1b", 0, 0, 0.5], ["Se", "2d", "1/3", "2/3", 0.842]], "relaxed_in": "r²SCAN+rVV10", "starting_structure": "a guess, made by putting other elements into another crystal's structure, with its cell estimated from like compounds, by learned potentials and a fit to DFT's volumes"}, "ground_state": {"method": "r²SCAN+rVV10", "program": "dft", "energy_above_hull_meV_per_atom": 18, "magnetic_order": "none"}, "run_times": {"this_property": ["r²SCAN+rVV10 single point with electric field gradients (6 atoms, 243 k-points): 22 s on 4 vCPUs (Intel Xeon)."]}}